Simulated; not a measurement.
{"formula": "Ra3MnThS6", "space_group": "R-3c", "property": "relaxed structure and formation energy", "method": {"name": "r²SCAN+rVV10", "program": "our DFT code", "known_error": "On compounds with a large volume per atom in our tests, it missed measured formation enthalpies by 0.06 eV per atom and volumes by 1.7% on average."}, "notes": ["DFT took every step of the relaxation. No distortion of lower symmetry was looked for, except any that an order of spins or orbitals brings, so the crystal may be unstable against one.", "The values with spin–orbit coupling rest on a further run, with no atom moved and the spins started along c. All the others leave it out. In our tests on ThN and ThTe, the coupling raised the formation energy by 0.01 eV per atom in our DFT code, but by 0.06 and 0.03 in VASP.", "The hull is built from a list of measured and predicted phases of these elements, in the same method. Most of those were relaxed by a learned potential and then loosely by DFT, which in a few left the potential's cell as it was.", "In our tests the cohesive energies of 22 transition metals missed by 0.4 eV per atom on average, and a compound carries its elements' errors in proportion.", "In our tests the cohesive energies of Th to Cm missed by up to 1 eV per atom.", "Our list of phases has no other structure of this formula, so none was compared.", "Nearly all the compounds of Ra from which the hull is built are copies of like elements' compounds, so a missing competing phase is likelier than usual.", "Its gap is called direct or indirect in the zone of the magnetic cell, which is twice as large as the crystal's primitive cell and folds its bands.", "Without a U, the gap in r²SCAN+rVV10 of a compound with moments on an open d shell can be several times too narrow.", "r²SCAN+rVV10 can choose the wrong magnetic order, or give one to a crystal that really has none."], "caution": "Some of these results are doubtful; see the notes after them.", "structure": {"cell": {"a": 12.376, "c": 13.948}, "sites": [["Ra", "18e", 0.3794, 0, 0.25], ["Mn", "6b", 0, 0, 0], ["Th", "6a", 0, 0, 0.25], ["S", "36f", 0.0257, 0.1789, 0.3838]], "relaxed_in": "r²SCAN+rVV10", "before_relaxation": {"source": "a guess, made by putting other elements into another crystal's structure, with its cell estimated from like compounds, by learned potentials and a fit to DFT's volumes", "space_group": "R-3c", "cell": {"a": 12.49, "c": 14.037}, "sites": [["Ra", "18e", 0.3783, 0, 0.25], ["Mn", "6b", 0, 0, 0], ["Th", "6a", 0, 0, 0.25], ["S", "36f", 0.0248, 0.1807, 0.3855]]}}, "values": {"formation_energy_eV_per_atom": -2.15, "energy_above_hull_meV_per_atom": 0, "cohesive_energy_eV_per_atom": 5.18, "band_gap_eV": 1.89, "gap_is_direct": false, "least_direct_gap_eV": 1.9, "density_g_per_cm3": 6.23, "volume_Å3_per_atom": 28.03, "magnetic_order": "antiferromagnetic", "kind_of_order_is_decided_in_this_method": true, "net_moment_μB_per_formula_unit": 0.0, "formation_energy_with_spin_orbit_eV_per_atom": -2.149, "band_gap_with_spin_orbit_eV": 1.87, "dimensions_of_bonding": 3, "is_polar": false, "nearest_neighbours_Å": {"Mn–S": 2.63, "Th–S": 2.79, "Ra–S": 3.25}, "neighbours": {"Ra": "8 S at 3.25 to 3.40 Å", "Mn": "6 S at 2.63 Å [MnS₆ octahedron, angles 86 to 94°]", "Th": "6 S at 2.79 Å [distorted ThS₆ trigonal prism]", "S": "1 Mn at 2.63 Å, 1 Th at 2.79 Å and 4 Ra at 3.25 to 3.40 Å"}, "shortest_distances_of_other_pairs_Å": {"Mn–Th": 3.49}, "lowest_mixture_of_other_formulas": [{"formula": "Ra2MnS3", "space_group": "Pnma", "share_of_atoms": 0.545, "formation_energy_eV_per_atom": -1.945, "structure_is_by_analogy": true}, {"formula": "RaTh2S5", "space_group": "P2_1/c", "share_of_atoms": 0.364, "formation_energy_eV_per_atom": -2.387, "structure_is_by_analogy": true}, {"formula": "RaS", "space_group": "Fm-3m", "share_of_atoms": 0.091, "formation_energy_eV_per_atom": -2.289, "structure_is_by_analogy": true}], "energy_above_that_mixture_meV_per_atom": -13}, "notes_on_the_results": {"notes": ["Through its 8 S, Ra shares faces with 4 Ra and 2 Mn, edges with 4 Ra and 3 Th, and corners with 4 Ra, 2 Mn and 2 Th. Through its 6 S, Mn shares faces with 6 Ra and 2 Th, and corners with 6 Ra. Through its 6 S, Th shares faces with 2 Mn, edges with 9 Ra, and corners with 6 Ra.", "The formation energy is relative to bcc Ra, antiferromagnetic δ-Mn (lower in r²SCAN+rVV10 than its usual form), fcc Th and orthorhombic S₈.", "The relaxed crystal is itself among the listed phases, one built by analogy with a form of Ba₃MnUS₆.", "Radium and thorium have no stable isotopes, so this crystal is radioactive.", "In rougher runs, whose k-points may differ, another magnetic order lies only 1.7 meV per Mn above the one that is given, and has a gap in r²SCAN+rVV10 that is about 0.3 eV narrower."]}, "run_times": {"relaxation_and_ground_state": ["Our DFT code, r²SCAN+rVV10 single point, 8 runs (spin-polarised): from 21 s (22 atoms, 3×3×3 k-mesh, light settings) to 2.6 min (44 atoms, 40 k-points) on 16 vCPUs (Intel Xeon), summing to 8.5 min.", "Our DFT code, r²SCAN+rVV10 single point (22 atoms, 16 k-points, spin-polarised, light settings): 92 s on 4 vCPUs (Intel Xeon).", "Our DFT code, r²SCAN+rVV10 relaxation (22 atoms, 3×3×3 k-mesh, spin-polarised, 7 steps): 3.7 min on 16 vCPUs (Intel Xeon).", "Our DFT code, r²SCAN+rVV10 single point with band energies, 3 runs (44 atoms, spin-polarised): from 1.7 min (6 k-points, bands at 10 k-points) to 13 min (40 k-points, bands at 62 k-points) on 16 vCPUs (Intel Xeon), summing to 23 min.", "Our DFT code, r²SCAN+rVV10+SOC single point with band energies (44 atoms, 6 k-points, bands at 10 k-points): 44 min on 16 vCPUs (Intel Xeon).", "Together these used 21 vCPU-hours."]}}